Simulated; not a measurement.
{"formula": "Ag2VSe4", "space_group": "P-42m", "property": "magnetic ground state among collinear orders", "method": {"name": "r²SCAN+rVV10", "program": "dft", "known_error": "On metals of V to Ni other than oxides and halides in our tests, it told rightly whether a magnet has a net moment or is an antiferromagnet in 82 of 96, made strong magnets' net moments 14% too large on average, and gave moments to 13 of 22 that have no magnetic order. Its competing phases and elements may have used any of our builds. Put on one zero, their energies agreed within 0.13 meV per atom in nine of ten, but about one magnetic run in fifty ended in another state."}, "values": {"magnetic_order": "none", "kind_of_order_is_decided_in_this_method": true, "net_moment_μB_per_formula_unit": 0.0}, "structure": {"cell": {"a": 5.896, "c": 5.432}, "sites": [["Ag", "2e", 0.5, 0, 0], ["V", "1a", 0, 0, 0], ["Se", "4n", 0.2124, 0.2124, 0.2728]], "relaxed_in": "r²SCAN+rVV10", "starting_structure": "a calculated one from the Alexandria database"}, "ground_state": {"method": "r²SCAN+rVV10", "program": "dft", "energy_above_hull_meV_per_atom": 119}, "notes_on_the_results": {"notes": ["No lower state came from starting with parallel spins."]}}